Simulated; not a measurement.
{"material": "A free film of monoclinic (P2₁/c) Hf0.5Zr0.5O2 with (011) faces, 8 layers of cations thick, at its crystal's own lattice, with 1 × (H2O taken up) on each face of the cell", "series": ["A free film of monoclinic (P2₁/c) Hf0.5Zr0.5O2 with (011) faces, 8 layers of cations thick, at its crystal's own lattice, with both faces ended alike. What changes is the ending.", "A free film of a compound in the phase monoclinic (P2₁/c) with (011) faces, 8 layers of cations thick, at its crystal's own lattice, with 1 × (H2O taken up) on each face of the cell. What changes is the compound.", "A free film of monoclinic (P2₁/c) Hf0.5Zr0.5O2 with (011) faces, 8 layers of cations thick, at its crystal's own lattice, with n × (H2O taken up) on each face of the cell. What changes is the number n.", "A free film of Hf0.5Zr0.5O2 with faces that come from the fluorite cube's {110}, 8 layers of cations thick, at its crystal's own lattice, with 1 × (H2O taken up) on each face of the cell. What changes is the phase and its face."], "method": "Plane-wave PAW DFT in VASP 6.6.1, with static nuclei and a 600 eV cutoff, on a neutral periodic film of Zr8Hf8O34H4 with 14 Å of vacuum and a dipole correction. It was cut from the crystal's r²SCAN+rVV10 structure (indexed on a cell of 5.107, 5.209 and 5.268 Å at 90.0°, 99.2° and 90.0°), with a face of 5.107 × 7.409 Å at 83.5°. Hf and Zr fill alternate planes, which cross the film. Energies are on a 3×1 k-mesh that is shifted off Γ. Levels are on a 2×2 one with Γ, which can miss a band's edge, and so are HSE06's energies, as differences from r²SCAN+rVV10's. One-shot HSE06 is HSE06's energy and levels on r²SCAN+rVV10's orbitals, without self-consistency. There is no vibrational energy, substrate or electrode. The learned potential PET-MAD, with an electrostatic term of ours, relaxed 906 arrangements of a face on 1 cut of the crystal, with the inside held, and then 43 whole films. With its steps, r²SCAN+rVV10 relaxed 3 structures, and this is the lowest that keeps the phase. The others ended +0.00 and +0.00 eV from it. No larger cell was searched, and no other phase unless the film fell into it. Every atom was free, with no symmetry. The other functionals' values are single points on that structure and on its crystal's. By our own marks, a film keeps its phase if at most a twentieth of its middle layers' bonds break, as few are new, and as vectors they lie within 0.42 Å of the crystal's on average. A bond that moves by over 1.2 Å counts as broken.", "known_errors": ["r²SCAN+rVV10's adsorption energies of water, with no vibrations, against 10 heats measured on oxides' powders: 39% off on average (our mark is 25%), and 10 are too large in size; the changes between them are 59% off (mark 50%), and 26 of 33 go the right way. This missed our marks.", "r²SCAN+rVV10's adsorption energies of water and ammonia, with no vibrations, against 6 from thermal desorption off single faces of TiO2 and MgO: 24% off on average (our mark is 25%), and 5 are too large in size; the changes between them are 40% off (mark 50%), and 6 of 6 go the right way. This met our marks.", "r²SCAN+rVV10's surface energies with water, against 7 measured on powders: 62% off on average (our mark is 25%), and 0 are too large in size; the changes between them are 92% off (mark 50%), and 13 of 17 go the right way. This missed our marks.", "The crystals' ionisation energies in HSE06, one-shot or self-consistent, against 9 from photoemission on oxides and GaN: 7% off on average (our mark is 10%), and 3 are too large in size; the changes between them are 71% off (mark 50%), and 24 of 27 go the right way. This missed our marks.", "A search with twice the effort, from another seed, found a lower form, by over 0.02 J/m², in 3 of 34 films with an ending or moved ions that keep their phase. The largest gain was 0.09 J/m², or 8% of their mean surface energy.", "The records give the forms so found, but a film with no such start may have missed as much.", "With hydrogen on the faces, the levels depend on which of several nearly tied arrangements is lowest. In 33 of our first 94 watered films with several forms, those within 0.1 eV of each other differed by over 0.5 eV in the vacuum's step, and by up to 1.9 eV, or 30% of an ionisation energy.", "In PBEsol, Quantum ESPRESSO's energies for each area differ from VASP's by 1.1% on average, in 82 of our bare films.", "On average over the 306 of our bare Hf0.5Zr0.5O2 films that had both, one-shot HSE06 differs from self-consistent HSE06 by 0.2% in the energy for each area, +0.05 eV (+0.6%) in the ionisation energy and +0.13 eV (+2.4%) in the gap."], "thickness_at_the_crystal's_density_nm": 1.47, "r²SCAN+rVV10_phase": "Of the 78 bonds that its middle has as cut, it has broken 0, and it has made 0 new. As vectors they lie 0.07 Å from the crystal's. The coordination there is 6.7. So it keeps its phase.", "energies": {"about": "The film's energy over that of its crystal and the gases, for the area of its two faces, so it's their mean. The cell takes up 2 H2O, as free molecules at 0 K.", "surface_energy_J_per_m2": {"r²SCAN+rVV10": 0.895, "r²SCAN": 0.715, "PBEsol": 0.674, "LDA": 0.748, "one-shot HSE06": 0.632, "spread_as_percent_of_the_main_value": 29}, "the_compound's_usual_phase": "monoclinic (P2₁/c)", "the_film's_energy_over_that_phase's_crystal_and_the_gases_meV_per_cation": {"r²SCAN+rVV10": 262.5, "r²SCAN": 209.6, "PBEsol": 197.8, "LDA": 219.5, "one-shot HSE06": 185.3}, "coverage": "2.66 × (H2O taken up) per nm²", "energy_of_the_change_from_the_bare_film_eV": {"for": "each (H2O taken up)", "r²SCAN+rVV10": -2.331, "r²SCAN": -2.233, "PBEsol": -2.075, "LDA": -2.367, "one-shot HSE06": -2.147, "methods_agree_on_the_sign": "yes"}}, "r²SCAN+rVV10_stress": {"about": "The film's stress beyond its crystal's, as the mean of its two faces. It's positive where a face would shrink, and x is along the cell's first axis.", "surface_stress_N_per_m": {"xx": -1.81, "yy": 1.75, "xy": 0.1}}, "levels_eV": {"the_top's_vacuum_over_the_bottom's": {"r²SCAN+rVV10": -0.01, "r²SCAN": -0.01, "PBEsol": 0.0, "LDA": -0.01}, "about_the_edges": "Against the vacuum beside each face. The film's own edges are its last filled and first empty levels, wherever in the film they lie. The crystal's edges are those of the bulk, placed by the mean potential at the middle layers' cations, so they leave out surface states and confinement.", "the_film's_own_edges": {"r²SCAN+rVV10": {"top": {"ionisation_energy": 6.17, "electron_affinity": 1.79}, "bottom": {"ionisation_energy": 6.18, "electron_affinity": 1.8}, "gap": 4.38}, "one-shot HSE06": {"top": {"ionisation_energy": 6.93, "electron_affinity": 1.34}, "bottom": {"ionisation_energy": 6.94, "electron_affinity": 1.35}, "gap": 5.59}}, "the_crystal's_edges": {"r²SCAN+rVV10": {"top": {"ionisation_energy": 6.17, "electron_affinity": 1.9}, "bottom": {"ionisation_energy": 6.18, "electron_affinity": 1.91}, "gap": 4.27}, "one-shot HSE06": {"top": {"ionisation_energy": 6.9, "electron_affinity": 1.45}, "bottom": {"ionisation_energy": 6.91, "electron_affinity": 1.47}, "gap": 5.45}}, "change_in_the_crystal's_ionisation_energy_from_the_bare_film_as_the_faces'_mean": {"r²SCAN+rVV10": -0.14, "one-shot HSE06": -0.13, "methods_agree_on_the_sign": "yes"}}, "r²SCAN+rVV10_structure": {"about": "Coordinations are Hoppe's effective ones, with their weighted bond lengths. An anion's charge is Bader's, with its hydrogens'. A face's anions are those down to 1.2 Å under its outer layer of cations.", "space_group_within_0.05_A": "P1", "its_cut_leaves_two_like_faces": true, "the_crystal": {"coordination": 6.7, "bond_A": 2.134, "bader_charge_e": 2.66, "anions": ["4 O on 3 cations at 2.09 Å, -1.31 e", "4 O on 4 cations at 2.20 Å, -1.36 e"]}, "layers_of_cations_from_the_top": {"coordination": [5.8, 6.7, 6.8, 6.7, 6.7, 6.8, 6.6, 5.8], "bond_A": [2.092, 2.132, 2.131, 2.132, 2.132, 2.132, 2.132, 2.09], "bader_charge_e": [2.65, 2.66, 2.66, 2.66, 2.66, 2.66, 2.66, 2.65]}, "spacings_between_them_A": [1.413, 2.202, 1.518, 2.163, 1.516, 2.206, 1.414], "their_changes_from_the_crystal's_percent": [-8.1, 2.8, -1.3, 0.9, -1.4, 2.9, -8.0], "each_face's_anions_and_any_foreign_ones_inside": {"top": ["4 O on 3 cations at 2.11 Å, -1.31 e", "1 OH on 1 cation at 1.95 Å, -0.66 e", "1 OH on 2 cations at 2.19 Å, -0.69 e"], "bottom": ["4 O on 3 cations at 2.11 Å, -1.31 e", "1 OH on 1 cation at 1.96 Å, -0.67 e", "1 OH on 2 cations at 2.21 Å, -0.68 e"]}, "cell_A": [[5.107, 0.0, 0.0], [0.842, 7.361, 0.0], [0.0, 0.0, 32.4]], "fractional_positions": {"H": "0.5754 0.9112 0.7838; 0.2513 0.5986 0.7322; 0.6584 0.9143 0.2688; 0.3619 0.6109 0.2162", "O": "0.5128 0.9034 0.7562; 0.2650 0.5016 0.7122; 0.8487 0.1263 0.7006; 0.7667 0.6356 0.6959; 0.3894 0.1624 0.6766; 0.2689 0.8364 0.6719; 0.9197 0.3664 0.6428; 0.8147 0.8803 0.6398; 0.4312 0.4810 0.6350; 0.3268 0.0086 0.5947; 0.9537 0.6225 0.5901; 0.8499 0.1441 0.5846; 0.4933 0.6630 0.5596; 0.3587 0.3411 0.5557; 0.9951 0.8678 0.5307; 0.8945 0.3867 0.5265; 0.5165 0.9967 0.5206; 0.4101 0.5145 0.4803; 0.0368 0.1251 0.4762; 0.9351 0.6483 0.4710; 0.5775 0.1681 0.4459; 0.4424 0.8460 0.4420; 0.0807 0.3727 0.4171; 0.9781 0.8886 0.4125; 0.6007 0.5034 0.4062; 0.4978 0.0313 0.3666; 0.1165 0.6313 0.3625; 0.0094 0.1501 0.3593; 0.6661 0.6732 0.3292; 0.5426 0.3483 0.3255; 0.1628 0.8822 0.3060; 0.0812 0.3850 0.3014; 0.6529 0.0134 0.2881; 0.4127 0.6107 0.2446", "Hf": "0.6009 0.9155 0.6977; 0.0718 0.6264 0.6536; 0.6812 0.4196 0.5855; 0.1612 0.1293 0.5393; 0.7636 0.9238 0.4726; 0.2439 0.6339 0.4250; 0.8495 0.4274 0.3572; 0.3121 0.1404 0.3148", "Zr": "0.6194 0.3740 0.6878; 0.0814 0.0868 0.6446; 0.6860 0.8791 0.5768; 0.1678 0.5891 0.5293; 0.7690 0.3839 0.4625; 0.2498 0.0933 0.4166; 0.8585 0.8865 0.3481; 0.3287 0.5961 0.3033"}}, "run_times": ["a crystal's r²SCAN+rVV10 relaxation in VASP, with steps from PET-MAD (12 atoms): 255 s on 16 vCPUs (AMD EPYC).", "a search of the faces with the learned potential PET-MAD, 5 runs (48 to 54 atoms): 185 to 629 s each on 16 vCPUs (AMD EPYC, Intel Xeon).", "a film's r²SCAN+rVV10 relaxation in VASP, with steps from PET-MAD, 4 runs (48 to 54 atoms): 394 to 1,755 s each on 16 vCPUs (AMD EPYC).", "relaxations with the learned potential PET-MAD, 3 runs (48 to 54 atoms): 29 to 40 s each on 8 vCPUs (AMD EPYC, Intel Xeon).", "a film's single points in VASP, in r²SCAN+rVV10, r²SCAN, PBEsol and the LDA, with Bader's charges by critic2, 2 runs (48 to 54 atoms): 848 to 1,401 s each on 16 vCPUs (AMD EPYC).", "a film's one-shot HSE06 single point in VASP, after one in r²SCAN+rVV10, 2 runs (48 to 54 atoms): 749 to 817 s each on 16 vCPUs (AMD EPYC).", "a crystal's single points in VASP, in r²SCAN+rVV10, r²SCAN, PBEsol and the LDA, with Bader's charges by critic2 (12 atoms): 194 s on 8 vCPUs (Intel Xeon).", "a crystal's one-shot HSE06 single point in VASP, after one in r²SCAN+rVV10, 2 runs (12 atoms): 210 to 284 s each on 8 vCPUs (AMD EPYC).", "a crystal's single points in VASP, in r²SCAN+rVV10, r²SCAN, PBEsol and the LDA, with Bader's charges by critic2 (12 atoms): 322 s on 16 vCPUs (AMD EPYC).", "a film's HSE06 single point in VASP, after one in r²SCAN+rVV10 (48 atoms): 6,863 s on 32 vCPUs (AMD EPYC).", "a crystal's HSE06 single point in VASP, after one in r²SCAN+rVV10 (12 atoms): 754 s on 32 vCPUs (Intel Xeon).", "a molecule's r²SCAN+rVV10 relaxation in VASP, and its single points in the other functionals (3 atoms): 457 s on 16 vCPUs (AMD EPYC)."]}